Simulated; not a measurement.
{"formula": "C11H12O7S", "space_group": "P2_1/m", "property": "band gap", "method": {"name": "HSE06, without phonons or spin–orbit coupling, but for the values that name the coupling", "program": "dft", "known_error": "In our tests on crystals of molecules or rare-gas atoms, HSE06's gap was 2 to 4.6 eV narrower than our G₀W₀'s and 3.8 narrower than one measured band gap, though 0.3 above one edge of absorption."}, "notes": ["Coordinates of k are in the reciprocal axes of the conventional cell."], "values": {"band_gap_eV": 4.49, "gap_type": "indirect", "valence_top_at": "zone-boundary point k = (0.5, 0, −0.5)", "conduction_bottom_at": "zone-boundary point k = (0, 0, 0.5)", "least_direct_gap_eV": 4.53, "least_direct_gap_at": "zone-boundary point k = (0, 0, 0.5)", "band_gap_with_spin_orbit_eV": 4.49}, "structure": {"cell": {"a": 8.612, "b": 6.501, "c": 10.589, "beta": 96.73}, "sites": [["C", "2e", 0.0164, 0.25, 0.2926], ["C", "2e", 0.0821, 0.25, 0.5285], ["C", "2e", 0.1317, 0.25, 0.4078], ["C", "2e", 0.1473, 0.25, 0.7667], ["C", "2e", 0.1934, 0.25, 0.6357], ["C", "2e", 0.2904, 0.25, 0.3946], ["C", "2e", 0.3519, 0.25, 0.6214], ["C", "2e", 0.4012, 0.25, 0.5012], ["C", "2e", 0.571, 0.25, 0.4877], ["C", "4f", 0.3651, 0.5436, 0.1146], ["H", "2e", -0.0058, 0.25, 0.111], ["H", "2e", 0.3282, 0.25, 0.3011], ["H", "2e", 0.4375, 0.25, 0.7045], ["H", "2e", 0.7116, 0.25, 0.3596], ["H", "2e", 0.9582, 0.25, 0.5392], ["H", "2e", 0.9644, 0.25, 0.8566], ["H", "4f", 0.3221, 0.5656, 0.2066], ["H", "4f", 0.3186, 0.0961, 0.0681], ["H", "4f", 0.4928, 0.5446, 0.1243], ["O", "2e", -0.0058, 0.25, 0.7679], ["O", "2e", 0.0797, 0.25, 0.1856], ["O", "2e", 0.2421, 0.25, 0.8623], ["O", "2e", 0.5977, 0.25, 0.3668], ["O", "2e", 0.6733, 0.25, 0.5774], ["O", "2e", 0.8743, 0.25, 0.2947], ["O", "2e", 0.8814, 0.25, 0.9867], ["S", "2e", 0.7038, 0.25, 0.9881]], "relaxed_in": "r²SCAN+rVV10", "starting_structure": "a measured one from the Crystallography Open Database"}, "ground_state": {"method": "r²SCAN+rVV10", "program": "dft", "energy_above_hull_meV_per_atom": 168, "band_gap_eV": 3.5, "magnetic_order": "none"}, "notes_on_the_results": {"notes": ["Spin–orbit coupling doesn't change the gap in r²SCAN on this structure, and so is taken not to change HSE06's.", "The remaining notes are on the crystal's structure and ground state.", "Its volume ends 8% smaller than in the measured structure from which it began. The calculation leaves out thermal and zero-point expansion."]}, "run_times": {"this_property": ["HSE06 single point with band energies (62 atoms, 12 k-points, bands at 7 k-points): 51 s on 16 vCPUs (Intel Xeon).", "r²SCAN single point, 2 runs (62 atoms): 9 s (18 k-points) and 17 s (72 k-points) on 16 vCPUs (Intel Xeon).", "r²SCAN single point with band energies, 2 runs (62 atoms, 18 k-points): 20 s (bands at 31 k-points) and 31 s (bands at 55 k-points) on 16 vCPUs (Intel Xeon).", "r²SCAN+SOC single point with band energies (62 atoms, 18 k-points, with a search for the band edges over many further k-points): 39 s on 16 vCPUs (Intel Xeon).", "Together these used 45 vCPU-minutes.", "Of these, the runs added for a study of the band edges with spin–orbit coupling (methods run: r²SCAN, r²SCAN+SOC) used 31 vCPU-minutes.", "A calculation may also rest on runs that weren't added for it."]}}